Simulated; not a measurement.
{"formula": "Zr6CoIn2", "space_group": "P-62m", "property": "magnetic ground state among collinear orders", "method": {"name": "r²SCAN", "program": "dft", "known_error": "On metals with no moment on V to Ni or in an f shell in our tests, it told rightly whether a magnet has a net moment or is an antiferromagnet in 4 of 7, gave moments to 7 of 18 that have no magnetic order, and made weak magnets' moments several times too large."}, "notes": ["The moments are spins alone, and a site's is that within a sphere whose radius is about 0.4 of its atom's shortest bond.", "A label such as Zr1 counts that element's sites, in the structure's order.", "Moments that are too large can reverse the polarisation's sign, as they do in iron.", "r²SCAN puts the magnetic metals Cr, Fe and Co too low in energy beside many of their compounds, so one that has been made can seem unstable, most of all where that element is among its competing phases.", "In our tests r²SCAN made most magnetic metals' net moments too large, a few by over half. A weak moment can be several times too large, and even a large one may not be real."], "caution": "Some of these results are doubtful; see the notes after them.", "structure": {"cell": {"a": 8.125, "c": 3.394}, "sites": [["Zr", "3f", 0.3897, 0, 0], ["Zr", "3g", 0.7608, 0, 0.5], ["Co", "1a", 0, 0, 0], ["In", "2d", "1/3", "2/3", 0.5]], "relaxed_in": "r²SCAN", "starting_structure": "a calculated one from the Materials Cloud three-dimensional crystals database, as copied in the data set Massive Atomic Diversity"}, "values": {"magnetic_order": "ferromagnetic", "kind_of_order_is_decided_in_this_method": true, "net_moment_μB_per_formula_unit": 1.62, "magnetisation_T": 0.097, "site_moments_μB": {"Zr1": 0.14, "Zr2": 0.08, "Co": 0.1}, "spin_polarisation_at_fermi_level_percent": -7, "list_of_orders": [{"order": "parallel spins", "energy_meV_per_magnetic_atom": 0}, {"order": "spins opposed in all of the Zr1–Zr1 pairs at 3.39 Å", "energy_meV_per_magnetic_atom": 5.4}, {"order": "no moments", "energy_meV_per_magnetic_atom": 5.8}]}, "ground_state": {"method": "r²SCAN", "program": "dft", "energy_above_hull_meV_per_atom": 23}, "notes_on_the_results": {"notes": ["By their coarse meshes of k-points, the list's energies can be several meV off.", "The polarisation is averaged over about 0.1 eV, and is negative since it favours the minority spin.", "DFT often gives a metal weak moments that the real one lacks, so this one's may not be real.", "This is the lowest state found from eight collinear starts. The list's distances and energies, per Zr or Co atom, are from rougher runs with fewer k-points, on the structure relaxed from parallel spins. With the full k-points, and relaxed only where that promised a gain, the best other state lies 5.7 meV per Zr or Co atom higher."]}}